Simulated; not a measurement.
{"what": "The least recoil energy that knocks H off a surface, as in sputtering and in the ion step of plasma atomic layer etching", "surface": "Si(111), with one H on each top Si atom, then modified (added H: 8 in the cell, or 6.9 per nm²)", "kick": "It's given to the H atom, along the outward normal.", "series": "Other records change the material, its ending, the modifier, its coverage, the kicked atoms or the angle.", "method": "Born–Oppenheimer molecular dynamics in plane-wave PAW DFT, with r²SCAN in VASP, a cutoff of 400 eV and no dipole correction. It has a shifted 2×2 mesh, Gaussian smearing of 0.08 eV, whose free energy it follows, and the PAW files H and Si.", "search": "The kicked atoms are given one common velocity, and the rest start still, at 0 K. Velocity Verlet moves them on VASP's forces, with no thermostat and a time step that keeps each move under about 0.1 Å. As bonds stretch, the electrons are solved again from spin-polarised starts, and a lower state is taken. A trial near the threshold then goes back to about where that state became the lower. The energy that it still gains is added to the outward motion of the kicked atoms and their ligands. A trial ends once the leading atom has turned back, or has come clear, with whatever it carries, by 2.5 Å more than the covalent radii's sum and at least 4 Å, or by 0.8 Å less once it's over the whole slab and pulled by under 0.2 eV/Å. One that does neither in 1.6 ps or 700 steps, or that nears the slab's next image, counts as not leaving. One that is clear counts as leaving if it has energy to spare. That is its kinetic energy along the normal, less the binding that remains and the numerical drift of the total energy, of which a hot molecule, or one with atoms that weren't kicked, is charged only its rise's share. The binding comes from the slab and the fragment calculated apart, each neutral and as it stands. Kicks are tried until one that takes it off and one that doesn't lie within 6%. That assumes that a stronger kick never does less, which can fail where the atom runs into others or can take them with it. Where that seemed likely, a weaker kick was tried too.", "limits": "This is one site and one direction, and counts only the first flight. What leaves is taken to be neutral, and the electrons stay in their lowest state that was found. Their total spin is free to change, which a real flight may be too quick for, and would then cost more. There are no vibrations, which would spread the threshold, and no spin–orbit coupling, which would lower it for a heavy open-shell atom. It isn't the ion energy at which sputtering begins, since an ion passes on only part of its energy, and that has to be turned outwards.", "check_against_measurements": "Three thresholds in r²SCAN were checked against electron-beam damage. A threshold's largest part is the energy to free an atom, which was checked by 24 elements' cohesive energies, without zero-point or spin–orbit terms. In r²SCAN those are a mean of 0.36 eV (6%) off, and the differences between elements 0.51 eV (25%), of which 94% have the right sign. The three thresholds meet the marks that were set beforehand, but those differences miss theirs, of 20%, so a comparison between elemental solids is rough. Its bonds to other elements weren't checked.", "slab": "H₂₆Si₅₄, over 115 Å². The slab was cut from the bulk crystal, with 3 bilayers and an H-capped back. The lowest bilayer and its H are held. The modified layer is the lowest, in r²SCAN+rVV10 in our DFT code, of those that learned potentials proposed after 5,371 trial structures. A plasma leaves a layer that is less ordered, and often thicker. Its lattice is r²SCAN+rVV10's, from our DFT code. Its free atoms were relaxed in r²SCAN in VASP, to a largest force of 0.03 eV/Å.", "threshold_in_r²SCAN": {"eV": 4.13, "between_eV": [4.022, 4.243], "found": "as the middle of those two kicks, to within 2.7%", "the_H_leaves_just_above_it_as": "H", "ratio_to_the_frozen_removal_energy": 1.08}, "the_kicked_atoms": {"about": "In r²SCAN, before the kick. Bonds are judged by distance, up to 1.25 times the covalent radii's sum, but none is counted between a compound's cations, and only one for an H on a non-metal. Bader's charges scatter by about 0.1 e between like atoms, and divide a bond between the host's own atoms unreliably.", "kicked_mass_Da": 1.0, "depth_of_the_H_under_the_highest_atom_Å": 0.0, "bonds_to_the_rest_Å": {"H–Si": [1.48]}, "Bader_charges_e": {"the_kicked_H": -0.62, "mean_of_the_atoms_that_hold_it": {"Si": 1.91}}, "the_slab's_gap_on_these_k_points_eV": 1.59}, "frozen_removal_energy": {"about": "The energy to take the kicked atoms far away with every atom frozen, theirs and the slab's, as single points on the r²SCAN structure. The slab and the free atoms are each neutral, and each the lowest that a few starting spins led to. The other methods start from r²SCAN's electronic states, and only rVV10 has long-range dispersion. Nothing relaxes, so it's more than a desorption energy.", "eV": {"r²SCAN": 3.82, "r²SCAN+rVV10": 3.83, "PBEsol": 3.85, "RPBE": 3.69, "HSE06": 3.81}, "the_methods": "agree that it costs energy", "spread_eV": 0.16, "spread_%_of_r²SCAN's": 4.1, "moments_in_r²SCAN_μB": {"free H": 1, "the slab that is left": 1.0}}, "trials_in_r²SCAN": [{"kick_eV": 4.022, "outcome": "the H turned back", "after_fs": 25, "steps_calculated": 38, "highest_rise_Å": 2.12, "gained_by_changes_of_spin_state_eV": 0.02, "drift_of_the_total_energy_%_of_the_kick": -0.3}, {"kick_eV": 4.243, "outcome": "H leaves", "after_fs": 54, "steps_calculated": 63, "highest_rise_Å": 3.0, "kinetic_energy_along_the_normal_eV": 0.0, "binding_that_remains_eV": 0.01, "spare_eV": 0.0, "gained_by_changes_of_spin_state_eV": 0.01, "drift_of_the_total_energy_%_of_the_kick": -0.1}, {"kick_eV": 4.476, "outcome": "H leaves", "after_fs": 19, "steps_calculated": 38, "highest_rise_Å": 2.79, "kinetic_energy_along_the_normal_eV": 0.25, "binding_that_remains_eV": 0.08, "spare_eV": 0.17, "gained_by_changes_of_spin_state_eV": 0.01, "drift_of_the_total_energy_%_of_the_kick": -0.1}, {"kick_eV": 5.652, "outcome": "H leaves", "after_fs": 12, "steps_calculated": 34, "highest_rise_Å": 2.84, "kinetic_energy_along_the_normal_eV": 1.56, "binding_that_remains_eV": 0.07, "spare_eV": 1.48, "gained_by_changes_of_spin_state_eV": 0.03, "drift_of_the_total_energy_%_of_the_kick": 0.0}], "the_slowest_flight_that_left": {"about": "In r²SCAN, after the kick of 4.243 eV. The rise, the kinetic energy and the pull are along the normal, for the centre of mass of the kicked atoms with any ligands that hung on them, less any that have broken away. Their moment is that within the PAW spheres, which hold only part of it.", "columns": ["fs", "rise_Å", "kinetic_energy_eV", "the_cell's_potential_energy_eV", "pull_back_eV_per_Å", "moment_μB"], "rows": [[1.94, 0.54, 3.59, 0.63, 2.2, 0.0], [4.16, 1.06, 2.24, 1.84, 2.75, 0.0], [7.02, 1.55, 0.99, 2.88, 1.93, 0.2], [11.61, 2.04, 0.34, 3.44, 0.9, 0.32], [20.76, 2.52, 0.05, 3.8, 0.32, 0.36]], "hardest_pull_eV_per_Å": 2.75, "at_a_rise_of_Å": 0.97, "as_H_comes_clear": {"angle_from_the_normal_deg": 82, "kinetic_energy_of_its_sideways_motion_eV": 0.22, "kinetic_energy_of_the_slab_eV": 0.09, "largest_move_of_an_atom_of_the_slab_Å": 0.9}}, "least_energy_of_a_particle_that_could_give_the_kick": {"about": "By the kinematics of one elastic head-on collision, from the r²SCAN threshold. They hold only for one direct hit from behind the atom, as by an electron that has crossed a thin foil, and aren't thresholds for a plasma's ions.", "an_ion_eV": {"He": 6.43, "Ne": 22.8, "Ar": 43.0, "Kr": 88.0, "Xe": 137.0}, "an_electron_keV": 1.9}, "tests_of_the_method": {"The frozen removal energy in r²SCAN on a Γ-centred 3×3 mesh": {"eV": 3.82, "difference_eV": 0.0, "difference_%": 0.0}}, "structure": {"about": "In Å, with atoms counted from 0.", "cell": [[11.531, 0.0, 0.0], [-5.766, 9.986, 0.0], [0.0, 0.0, 25.6]], "symbols": ["Si", "Si", "Si", "Si", "Si", "Si", "Si", "Si", "Si", "Si", "Si", "Si", "Si", "Si", "Si", "Si", "Si", "Si", "H", "H", "H", "H", "H", "H", "H", "H", "H", "Si", "Si", "Si", "Si", "Si", "Si", "Si", "Si", "Si", "Si", "Si", "Si", "Si", "Si", "Si", "Si", "Si", "Si", "Si", "Si", "Si", "Si", "Si", "Si", "Si", "Si", "Si", "Si", "Si", "Si", "Si", "Si", "Si", "Si", "Si", "Si", "H", "H", "H", "H", "H", "H", "H", "H", "H", "H", "H", "H", "H", "H", "H", "H", "H"], "positions": [[1.922, 7.767, 3.496], [5.766, 1.11, 3.496], [3.844, 4.438, 3.496], [5.766, 7.767, 3.496], [9.609, 1.11, 3.496], [7.687, 4.438, 3.496], [-1.922, 7.767, 3.496], [1.922, 1.11, 3.496], [0.0, 4.438, 3.496], [0.0, 6.658, 4.28], [3.844, 0.0, 4.28], [1.922, 3.329, 4.28], [3.844, 6.658, 4.28], [7.687, 0.0, 4.28], [5.766, 3.329, 4.28], [-3.844, 6.658, 4.28], [0.0, 0.0, 4.28], [-1.922, 3.329, 4.28], [1.922, 7.767, 2.0], [5.766, 1.11, 2.0], [3.844, 4.438, 2.0], [5.766, 7.767, 2.0], [9.609, 1.11, 2.0], [7.687, 4.438, 2.0], [-1.922, 7.767, 2.0], [1.922, 1.11, 2.0], [0.0, 4.438, 2.0], [3.843, 6.667, 6.63], [7.684, 0.004, 6.623], [5.76, 3.346, 6.628], [-3.835, 6.661, 6.637], [-5.735, 9.958, 6.668], [-1.928, 3.287, 6.606], [0.004, 6.646, 6.612], [3.839, 0.002, 6.637], [1.922, 3.329, 6.632], [1.925, 5.553, 7.412], [-0.003, 8.869, 7.372], [3.85, 2.222, 7.413], [5.767, 5.567, 7.421], [3.828, 8.885, 7.424], [7.667, 2.22, 7.411], [-1.914, 5.504, 7.331], [-3.793, 8.854, 7.528], [0.0, 2.208, 7.409], [5.757, 5.624, 9.773], [3.738, 8.93, 9.773], [7.675, 2.314, 9.756], [-1.873, 5.541, 9.646], [-3.899, 8.96, 9.933], [-0.044, 2.261, 9.753], [1.927, 5.546, 9.759], [-3.891, 11.576, 12.904], [3.813, 2.254, 9.757], [3.848, 4.464, 10.505], [2.075, 7.628, 10.786], [5.751, 1.463, 10.786], [7.717, 4.544, 10.491], [5.661, 7.853, 10.54], [9.561, 1.164, 10.536], [-0.008, 4.466, 10.511], [-2.68, 8.142, 11.774], [1.867, 1.225, 10.583], [-1.735, 6.996, 9.936], [-0.016, 8.869, 8.863], [-2.569, 11.264, 13.498], [2.558, 7.374, 12.174], [0.737, 8.244, 10.893], [9.569, 1.165, 12.029], [-2.938, 6.716, 12.08], [5.751, 2.009, 12.174], [-4.167, 13.018, 13.13], [5.792, -0.007, 10.886], [-0.083, 4.508, 11.999], [7.756, 4.479, 11.98], [-1.225, 8.403, 11.824], [-3.32, 8.906, 12.88], [-4.946, 10.783, 13.581], [3.839, 4.453, 11.998], [5.616, 7.804, 12.033]], "held_atoms": [0, 1, 2, 3, 4, 5, 6, 7, 8, 9, 10, 11, 12, 13, 14, 15, 16, 17, 18, 19, 20, 21, 22, 23, 24, 25, 26], "kicked_atoms": [77], "direction_of_the_kick": [0, 0, 1], "moves_of_over_0.2_Å_by_the_end_of_the_trial_at_4.243_eV": {"H 65": [-0.01, 0.17, 0.29], "H 71": [-0.6, -0.46, 0.49], "H 77": [2.94, 2.21, 3.0]}}, "run_times": ["r²SCAN relaxation in VASP (80 atoms): 188 s on 32 vCPUs (Intel Xeon).", "single point in VASP (r²SCAN), 7 runs (79 to 80 atoms): 86 to 290 s each on 32 vCPUs (AMD EPYC, Intel Xeon).", "single points of a free atom or molecule in VASP, in several spin states (r²SCAN) (1 atoms): 19 s on 16 vCPUs (Intel Xeon).", "a leg of a r²SCAN trajectory in VASP, 5 runs (80 atoms): 1,570 to 4,767 s each on 32 vCPUs (AMD EPYC, Intel Xeon).", "single points in VASP (r²SCAN, r²SCAN+rVV10, PBEsol, RPBE), 2 runs (79 to 80 atoms): 127 to 272 s each on 32 vCPUs (AMD EPYC).", "single points of a free atom or molecule in VASP, in several spin states (r²SCAN, r²SCAN+rVV10, PBEsol, RPBE) (1 atoms): 44 s on 16 vCPUs (Intel Xeon).", "r²SCAN single point in VASP, with Bader's charges by critic2 (80 atoms): 98 s on 32 vCPUs (AMD EPYC).", "single points in VASP (r²SCAN, HSE06), 2 runs (79 to 80 atoms): 733 to 1,579 s each on 32 vCPUs (AMD EPYC, Intel Xeon).", "single points of a free atom or molecule in VASP, in several spin states (r²SCAN, HSE06) (1 atoms): 64 s on 16 vCPUs (AMD EPYC)."]}